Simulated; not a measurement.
{"formula": "RbY2AgS4", "space_group": "Cmcm", "property": "relaxed structure and formation energy", "method": {"name": "r²SCAN+rVV10", "program": "dft"}, "notes": ["A learned potential took the relaxation's first steps, and DFT finished it. No distortion of lower symmetry was looked for, except any that an order of spins or orbitals brings, so the crystal may be unstable against one.", "The hull is built from a list of measured and predicted phases of these elements, in the same method. Most of those were relaxed by a learned potential and then loosely by DFT, which in a few left the potential's cell as it was.", "In our tests the cohesive energies of 22 transition metals missed by 0.4 eV per atom on average, and a compound carries its elements' errors in proportion.", "A label such as S1 counts that element's sites, in the structure's order.", "The formation energy is relative to bcc Rb, fcc Ag, hcp Y (ferromagnetic in r²SCAN+rVV10, unlike the real metal; the moments lower that metal by about 40 meV per Y atom) and orthorhombic S₈.", "Our list of phases has no other structure of this formula, so none was compared.", "r²SCAN+rVV10 puts Cu's and Ag's filled d levels too high, so such a compound's gap is typically 0.6 to 1.1 eV too narrow, and can close."], "structure": {"cell": {"a": 4.05, "b": 13.579, "c": 14.124}, "sites": [["Rb", "4c", 0, 0.1157, 0.25], ["Ag", "4c", 0, 0.8346, 0.25], ["Y", "8f", 0, 0.3679, 0.0644], ["S", "4a", 0, 0, 0], ["S", "4c", 0, 0.4392, 0.25], ["S", "8f", 0, 0.2625, 0.6007]], "relaxed_in": "r²SCAN+rVV10", "before_relaxation": {"source": "a calculated one, made by putting other elements into a structure from the Materials Project or the Crystallography Open Database and relaxing it with the learned potential PET-OMat", "space_group": "Cmcm", "cell": {"a": 4.072, "b": 13.853, "c": 14.193}, "sites": [["Rb", "4c", 0, 0.1153, 0.25], ["Ag", "4c", 0, 0.8359, 0.25], ["Y", "8f", 0, 0.3686, 0.064], ["S", "4a", 0, 0, 0], ["S", "4c", 0, 0.4387, 0.25], ["S", "8f", 0, 0.2583, 0.5993]]}}, "values": {"formation_energy_eV_per_atom": -1.857, "energy_above_hull_meV_per_atom": 22, "cohesive_energy_eV_per_atom": 4.98, "band_gap_eV": 1.65, "gap_is_direct": false, "least_direct_gap_eV": 1.75, "density_g_per_cm3": 4.27, "volume_Å3_per_atom": 24.27, "magnetic_order": "none", "dimensions_of_bonding": 3, "is_polar": false, "nearest_neighbours_Å": {"Ag–S": 2.47, "Y–S": 2.74, "Rb–S": 3.14}, "neighbours": {"Rb": "8 S (2 at 3.14, 4 at 3.36 and 2 at 3.86 Å) and 3 Ag (2 at 3.60 and 1 at 3.82 Å) [1 more S at 4.39 Å]", "Ag": "4 S (2 at 2.47 and 2 at 2.49 Å) and 4 Y at 3.34 Å [AgS₄ tetrahedron, angles 108 to 116°]", "Y": "6 S (3 at 2.74, 1 at 2.79 and 2 at 2.85 Å) and 2 Ag at 3.34 Å [YS₆ octahedron, angles 80 to 95°]", "S1": "4 Y at 2.85 Å and 2 Rb at 3.86 Å", "S2": "2 Ag at 2.47 Å (110° apart), 2 Y at 2.79 Å and 2 Rb at 3.14 Å", "S3": "1 Ag at 2.49 Å, 3 Y at 2.74 Å and 2 Rb at 3.36 Å"}, "lowest_mixture_of_other_formulas": [{"formula": "RbY2Ag3S5", "space_group": "Cmcm", "share_of_atoms": 0.458, "formation_energy_eV_per_atom": -1.409, "structure_is_by_analogy": true}, {"formula": "RbYS2", "space_group": "R-3m", "share_of_atoms": 0.333, "formation_energy_eV_per_atom": -2.182, "structure_is_from": "the Materials Project"}, {"formula": "Y2S3", "space_group": "Pnma", "share_of_atoms": 0.208, "formation_energy_eV_per_atom": -2.427, "structure_is_from": "the Materials Project"}], "energy_above_that_mixture_meV_per_atom": 22}, "notes_on_the_results": {"notes": ["Through its 4 S, Ag shares edges with 4 Y, and corners with 2 Ag (Ag–S–Ag 110°) and 2 Y. Through its 6 S, Y shares edges with 2 Ag and 5 Y, and corners with 1 Ag and 3 Y (Y–S–Y 139 to 180°). That count leaves out Rb.", "The Y₂S₃ in the mixture lies 10 meV per atom below a measured form, which is in space group P2_1/m (COD 4030479).", "No moments survive from a start with parallel spins.", "The band gap is indirect, from Γ to the zone-boundary point k = (0, 1, 0). The least direct gap lies at the zone-boundary point k = (0, 1, 0). Here k is in the reciprocal axes of the conventional cell."], "on_the_method": {"known_error": "On compounds with a large volume per atom in our tests, it missed measured formation enthalpies by 0.06 eV per atom and volumes by 1.7% on average. Its competing phases and elements may have used any of our builds. Put on one zero, their energies agreed within 0.13 meV per atom in nine of ten, but about one magnetic run in fifty ended in another state."}}, "run_times": {"relaxation_and_ground_state": ["The learned potential PET-MAD, first guess at the structure, which DFT may not use (16 atoms): 13 s on 4 vCPUs (Intel Xeon).", "r²SCAN+rVV10 single point, 2 runs (16 atoms): 16 s (24 k-points, spin-polarised) and 29 s (96 k-points) on 4 vCPUs (Intel Xeon).", "r²SCAN+rVV10 relaxation (16 atoms, 24 k-points, 6 steps): 14 s on 16 vCPUs (Intel Xeon).", "r²SCAN+rVV10 single point with band energies (16 atoms, 24 k-points, bands at 60 k-points): 37 s on 16 vCPUs (Intel Xeon).", "r²SCAN+rVV10 single point with band energies (16 atoms, 24 k-points, bands at 10 k-points): 9 s on 4 vCPUs (Intel Xeon).", "Together these used 18 vCPU-minutes."]}}